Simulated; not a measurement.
{"formula": "Ca2CuAg", "space_group": "P4/mmm", "property": "relaxed structure and formation energy", "method": {"name": "r²SCAN", "program": "dft", "known_error": "On alloys and other crystals with few anions or none in our tests, it missed measured formation enthalpies by 0.05 eV per atom and volumes by 1.5% on average. Its competing phases and elements may have used any of our builds. Put on one zero, their energies agreed within 0.13 meV per atom in nine of ten, but about one magnetic run in fifty ended in another state."}, "notes": ["A learned potential took the relaxation's first steps, and DFT finished it. No distortion of lower symmetry was looked for, except any that an order of spins or orbitals brings, so the crystal may be unstable against one.", "The hull is built from a list of measured and predicted phases of these elements, in the same method. Most of those were relaxed by a learned potential and then loosely by DFT, which in a few left the potential's cell as it was.", "In our tests the cohesive energies of 22 transition metals missed by 0.4 eV per atom on average, and a compound carries its elements' errors in proportion.", "The states at the Fermi level are averaged over about 0.1 eV.", "The formation energy is relative to fcc Ca, fcc Cu and fcc Ag."], "values": {"formation_energy_eV_per_atom": -0.131, "energy_above_hull_meV_per_atom": 78, "cohesive_energy_eV_per_atom": 2.86, "band_gap_eV": 0.0, "states_at_fermi_level_per_eV_per_atom": 0.76, "unenhanced_sommerfeld_coefficient_mJ_per_K2_per_mol_of_atoms": 1.8, "density_g_per_cm3": 4.44, "volume_Å3_per_atom": 23.52, "magnetic_order": "none", "dimensions_of_bonding": 3, "is_polar": false, "nearest_neighbours_Å": {"Ca–Cu": 3.08, "Ca–Ag": 3.18}, "neighbours": {"Ca": "4 Cu at 3.08 Å, 4 Ag at 3.18 Å and 5 Ca (1 at 3.47 and 4 at 3.59 Å)", "Cu": "8 Ca at 3.08 Å, 4 Cu at 3.59 Å and 2 Ag at 3.64 Å", "Ag": "8 Ca at 3.18 Å, 4 Ag at 3.59 Å and 2 Cu at 3.64 Å"}, "lowest_mixture_of_other_formulas": [{"formula": "Ca5Ag3", "space_group": "I4/mcm", "share_of_atoms": 0.667, "formation_energy_eV_per_atom": -0.257, "structure_is_from": "the Materials Project"}, {"formula": "CaCu5", "space_group": "P6/mmm", "share_of_atoms": 0.25, "formation_energy_eV_per_atom": -0.115, "structure_is_from": "the Materials Project"}, {"formula": "CaCu", "space_group": "P2_1/m", "share_of_atoms": 0.083, "formation_energy_eV_per_atom": -0.108, "structure_is_from": "the Materials Project"}], "energy_above_that_mixture_meV_per_atom": 78}, "structure": {"cell": {"a": 3.594, "c": 7.283}, "sites": [["Ca", "2g", 0, 0, 0.2381], ["Cu", "1c", 0.5, 0.5, 0], ["Ag", "1d", 0.5, 0.5, 0.5]], "relaxed_in": "r²SCAN", "before_relaxation": {"source": "a calculated one from the Alexandria database", "space_group": "P4/mmm", "cell": {"a": 3.628, "c": 7.371}, "sites": [["Ca", "2g", 0, 0, 0.2381], ["Cu", "1c", 0.5, 0.5, 0], ["Ag", "1d", 0.5, 0.5, 0.5]]}}, "notes_on_the_results": {"notes": ["Another structure of this formula, one from the Materials Project in space group Amm2, lies 58 meV per atom below the crystal. That structure has a formation energy of −0.189 eV per atom and 25.2 Å³ per atom, and is listed with 4 atoms in its primitive cell. On its own mesh of k-points, that structure's gap is zero in r²SCAN.", "No lower state came from starting with parallel spins. The first, coarse run had moments, which died in the relaxation."]}, "run_times": {"relaxation_and_ground_state": ["The learned potential PET-MAD, first guess at the structure, which DFT may not use (4 atoms): 9 s on 4 vCPUs (AMD EPYC).", "r²SCAN single point, 4 runs (4 atoms): from 7 s (384 k-points, light settings) to 12 s (384 k-points, spin-polarised, light settings) on 4 vCPUs (Intel Xeon), summing to 39 s.", "r²SCAN relaxation (4 atoms, 384 k-points, spin-polarised, 4 steps): 21 s on 4 vCPUs (Intel Xeon).", "r²SCAN relaxation (4 atoms, 2,250 k-points, 5 steps): 18 s on 16 vCPUs (Intel Xeon).", "r²SCAN single point with band energies (4 atoms, 486 k-points, bands at 234 k-points): 29 s on 4 vCPUs (Intel Xeon).", "Together these used 11 vCPU-minutes."]}}